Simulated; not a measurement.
{"formula": "Li2AgPO4", "space_group": "I-42m", "property": "relaxed structure and formation energy", "method": {"name": "r²SCAN", "program": "dft", "known_error": "On oxides and halides in our tests, it missed measured formation enthalpies by 0.07 eV per atom and volumes by 1% on average. Its competing phases and elements may have used any of our builds. Put on one zero, their energies agreed within 0.13 meV per atom in nine of ten, but about one magnetic run in fifty ended in another state."}, "notes": ["A learned potential took the relaxation's first steps, and DFT finished it. No distortion of lower symmetry was looked for, except any that an order of spins or orbitals brings, so the crystal may be unstable against one.", "The hull is built from a list of measured and predicted phases of these elements, in the same method. Most of those were relaxed by a learned potential and then loosely by DFT, which in a few left the potential's cell as it was.", "In our tests the cohesive energies of 22 transition metals missed by 0.4 eV per atom on average, and a compound carries its elements' errors in proportion.", "The formation energy is relative to bcc Li, fcc Ag, black P (measured enthalpies usually start from red P or else from white P, which lies higher) and O₂ molecules.", "Our list of phases has no other structure of this formula, so none was compared.", "r²SCAN puts Cu's and Ag's filled d levels too high, so such a compound's gap is typically 0.8 to 1.5 eV too narrow, and can close."], "values": {"formation_energy_eV_per_atom": -2.114, "energy_above_hull_meV_per_atom": 22, "cohesive_energy_eV_per_atom": 4.71, "band_gap_eV": 2.68, "gap_is_direct": false, "least_direct_gap_eV": 3.71, "density_g_per_cm3": 4.17, "volume_Å3_per_atom": 10.8, "magnetic_order": "none", "dimensions_of_bonding": 3, "is_polar": false, "nearest_neighbours_Å": {"P–O": 1.55, "Li–O": 2.0, "Ag–O": 2.35}, "neighbours": {"Li": "4 O at 2.00 Å [LiO₄ tetrahedron, angles 103 to 124°]", "Ag": "4 O at 2.35 Å [AgO₄, with angles of 99 and 134°]", "P": "4 O at 1.55 Å", "O": "1 P at 1.55 Å, 2 Li at 2.00 Å and 1 Ag at 2.35 Å"}, "shortest_distances_of_other_pairs_Å": {"Li–Ag": 3.04, "Li–Li": 3.41}, "lowest_mixture_of_other_formulas": [{"formula": "Li3PO4", "space_group": "Pmn2_1", "share_of_atoms": 0.667, "formation_energy_eV_per_atom": -2.588, "structure_is_from": "the Materials Project"}, {"formula": "Ag3PO4", "space_group": "C2/c", "share_of_atoms": 0.333, "formation_energy_eV_per_atom": -1.234, "structure_is_by_analogy": true}], "energy_above_that_mixture_meV_per_atom": 22}, "structure": {"cell": {"a": 4.827, "c": 7.415}, "sites": [["Li", "4d", 0, 0.5, 0.25], ["Ag", "2a", 0, 0, 0], ["P", "2b", 0, 0, 0.5], ["O", "8i", 0.1828, 0.1828, 0.3765]], "relaxed_in": "r²SCAN", "before_relaxation": {"source": "a calculated one from the Alexandria database", "space_group": "I-42m", "cell": {"a": 4.861, "c": 7.701}, "sites": [["Li", "4d", 0, 0.5, 0.25], ["Ag", "2a", 0, 0, 0], ["P", "2b", 0, 0, 0.5], ["O", "8i", 0.1827, 0.1827, 0.3794]]}}, "notes_on_the_results": {"notes": ["Through its 4 O, Li shares corners with 4 Li (Li–O–Li 117°), 4 Ag and 4 P. Through its 4 O, Ag shares corners with 8 Li and 4 P. Through its 4 O, P shares corners with 8 Li and 4 Ag.", "The Ag₃PO₄ in the mixture lies 12 meV per atom below a measured form, which is in space group P-43n (COD 1007043).", "No moments survive from a start with parallel spins.", "The band gap is indirect, from a point near k = (0.58, 0, 0) to Γ. The least direct gap lies at Γ. Here k is in the reciprocal axes of the conventional cell."]}, "run_times": {"relaxation_and_ground_state": ["The learned potential PET-MAD, first guess at the structure, which DFT may not use (8 atoms): 10 s on 4 vCPUs (AMD EPYC).", "r²SCAN single point, 2 runs (8 atoms): 4 s (432 k-points) and 8 s (5×5×5 k-mesh, spin-polarised) on 4 vCPUs.", "r²SCAN relaxation (8 atoms, 5×5×5 k-mesh, 6 steps): 9 s on 4 vCPUs (Intel Xeon).", "r²SCAN single point with band energies, 3 runs (8 atoms, 5×5×5 k-mesh): from 3 s (bands at 5 k-points) to 5 s (bands at 71 k-points) on 4 vCPUs (AMD EPYC), summing to 12 s.", "Together these used 2.9 vCPU-minutes."]}}